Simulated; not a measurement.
{"formula": "SrIn3", "space_group": "Cmcm", "property": "optical response and colour of a metal", "method": {"name": "r²SCAN", "program": "dft", "known_error": "In our tests on 21 metals, its reflectance near 633 nm missed the measured one by 4 percentage points in the median, but by 19 to 28 in copper, TiN and AuAl₂, and in an earlier test by 38 in VN."}, "notes": ["The spectrum is that of independent particles, without local fields or spin–orbit coupling. The free electrons' damping isn't calculated, but taken as 0.1 eV. The transitions between bands are smeared by 0.1 eV, and their lifetimes, which would smooth peaks and dips, are left out.", "A reflectance is a flat surface's at normal incidence, and the colour is that of its mirror reflection in daylight. They and ε are means over polarisations. The film is free-standing and has that mean ε, and the sunlight is AM1.5G. The sphere is far smaller than the wavelength, and a value for a range is a mean over photon energy. The dip is the lowest clear local minimum from 390 to 750 nm, and its place is only rough.", "The lowest plasmon is taken as the first energy at which ε₁ rises through zero with an ε₂ under 2, or under 5 if that zero is sharp. The strongest peak of energy loss can lie far higher. Over 8 eV ε₁ often grazes zero, so the plasmon can be many eV wide, and another zero could have counted. Its energy hasn't been tested against measurement."], "caution": "The crystal's structure or ground state is in some doubt; see the notes after the results.", "values": {"unscreened_plasma_energy_of_free_electrons_eV": 4.89, "least_unscreened_plasma_energy_over_polarisations_eV": 1.78, "polarisation_of_plasmon_and_onset": "along c", "lowest_plasmon_eV": 10.82, "interband_onset_eV": null, "reflectance_percent": {"450 nm": 63, "550 nm": 69, "633 nm": 70, "650 nm": 70}, "permittivity_at_633_nm": {"ε1": -12, "ε2": 23}, "dip_in_reflectance": {"wavelength_nm": 460, "reflectance_percent": 63}, "interband_ε2": {"0.5 eV": 67, "0.75 eV": 47, "1 eV": 47, "1.25 eV": 40, "1.5 eV": 30, "2 eV": 22, "3 eV": 13, "5 eV": 3.2}, "plasmonic_quality_−ε1/ε2_at_633_nm": 0.55, "colour_CIELAB": {"L*": 86, "a*": 0, "b*": 4, "C*": 4}, "sunlight_absorbed_by_an_opaque_piece_percent": 31, "daylight_through_a_10_nm_film_percent": 22, "width_of_hyperbolic_range_eV": 0.0, "absorption_of_a_small_sphere_in_water_um2_per_um3": {"400 to 700 nm": 12, "700 to 1350 nm": 3.2}, "mean_interband_ε2_from_800_to_2500_nm": 44}, "structure": {"cell": {"a": 6.587, "b": 13.765, "c": 5.079}, "sites": [["Sr", "4c", 0, 0.1982, 0.25], ["In", "4c", 0, 0.6242, 0.25], ["In", "8g", 0.2363, 0.9331, 0.25]], "relaxed_in": "r²SCAN", "starting_structure": "a calculated one from the Alexandria database"}, "ground_state": {"method": "r²SCAN", "program": "dft", "energy_above_hull_meV_per_atom": 37, "magnetic_order": "none"}, "notes_on_the_results": {"notes": ["The free electrons' plasma energy is 4.89 eV (5.3 along a, 1.8 along b and 6.4 along c). The plasmon is given for light polarised along c, where the crystal conducts best. With the transitions between bands, the lowest plasmon lies at 10.82 eV, where that polarisation's ε₁ rises through zero and ε₂, with the free electrons' part, is 0.24.", "For light polarised along c, the ε₂ of the transitions between bands is already over 1 at 0.3 eV, the lowest energy that is looked at, so no onset is given. A clear window, in which it stays under 1 just above the plasmon, is looked for only where the plasmon lies under 5 eV.", "At 633 nm, by axis, ε is −17 + 23i along a, 3.7 + 28i along b and −24 + 17i along c. Depending on the polarisation, it reflects 72% along a, 57% along b and 81% along c, a contrast of 23 points by the unrounded values.", "The absorption of a small sphere of it in water has no strong, clear peak between 0.5 and 5 eV, but rises to 155 μm² per μm³ by 5 eV. The sphere's plasmon needs ε₁ near −3.5 and a small ε₂.", "From 0.3 eV, the lowest energy that is looked at, to 2.05 eV, ε₁ is negative for one polarisation and positive for another, and that is the widest of several such stretches. But to count as hyperbolic it has to be larger in size than ε₂ in both, and no such range is 0.05 eV wide. Within that stretch it comes nearest at 0.88 eV, where ε is −8.0 + 59i along a, 21 + 31i along b and −59 + 58i along c.", "The remaining notes are on the crystal's structure and ground state.", "Only estimates put some other structures of this formula higher, so one may still be lower. They rest partly on a stored DFT result in the DFT code's r²SCAN+rVV10, shifted by a fit to the scale of the DFT code's r²SCAN, and partly on structures that a learned potential relaxed, and DFT didn't."]}, "run_times": {"this_property": ["r²SCAN single point with independent-particle optics (8 atoms, 280 k-points, 140-point k-mesh for the optics, 123 bands, k·p interpolation between the k-points): 2.4 min on 4 vCPUs (Intel Xeon)."]}}